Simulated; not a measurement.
{"formula": "Cu2HgGeTe2Se2", "space_group": "C2", "property": "lattice thermal conductivity", "of": {"temperature_K": 300}, "method": {"name": "the phonons' Boltzmann equation with three-phonon, four-phonon and isotope scattering but none by electrons, and wave-like tunnelling between branches, on forces from r²SCAN+rVV10", "program": "The DFT code, phono3py 4.13 and FourPhonon 1.3, with our own scripts for the force constants", "known_error": "In our test of r²SCAN near 300 K on 44 crystals that are bonded in three dimensions, it lay typically 13% above single crystals' measured values and 50% above polycrystals', and one in ten was off by a factor of 2. None of those was a metal or a magnet, or held hydrogen."}, "notes": ["Te and Se are ordered here on sites with like surroundings, over which a real sample may mix them at random. The conductivity is the ordered model's. Scattering by disorder is left out, so the disordered alloy's may be several times lower, above all where it mixes unlike masses.", "The conductivity is a mean over directions, for the perfect lattice as it is at 0 K, whether or not that survives to this temperature.", "The force constants were fitted to the forces in 178 randomly displaced supercells, without the long-range forces of Born charges, which need a gap.", "The strongest bonds set the cubic forces' share, which says little of a loosely held atom.", "The carriers' medians are weighted by the heat that each mode carries, and that of the free path needn't be the product of the other two. These medians follow whichever modes still carry the heat, so more scattering can raise them.", "Branches are counted from the lowest at each wavevector.", "The phonons' mesh has 1,210 wavevectors, and a listed mode's share of the heat is that of all its equivalent wavevectors together. The modes nearest Γ also stand for the longer waves that the mesh misses, so their shares, and those of the lowest frequencies, depend on the mesh. The four-phonon rates are sampled at random, so the lifetime and share of a mode that is scattered mostly that way can be far off.", "Tunnelling between branches is in the conductivity, and is left out of the shares of the heat and of the medians.", "The heat capacity and the diffusivity too are the vibrations' alone.", "The supercells' electrons are smeared by 0.2 eV, which weakens any anomaly that comes from the Fermi surface.", "Wavevectors q are in the reciprocal axes of the conventional cell.", "The values leave out spin–orbit coupling.", "The remaining notes are on the crystal's structure and ground state.", "r²SCAN+rVV10 puts Cu's and Ag's filled d levels too high, so such a compound's gap is typically 0.6 to 1.1 eV too narrow, and can close."], "structure": {"cell": {"a": 12.838, "b": 5.965, "c": 5.95, "beta": 116.75}, "sites": [["Cu", "4c", 0.2498, 0, 0.2773], ["Hg", "2a", 0, 0.5035, 0], ["Ge", "2b", 0, 0.0315, 0.5], ["Te", "4c", 0.1416, 0.7773, 0.8699], ["Se", "4c", 0.134, 0.2424, 0.3976]], "relaxed_in": "r²SCAN+rVV10", "starting_structure": "a calculated one from the Open Quantum Materials Database"}, "values": {"conductivity_W_per_m_K": 1.8, "conductivity_by_axis_W_per_m_K": {"a": 1.7, "b": 1.9, "c": 1.9}, "principal_conductivities_W_per_m_K": [1.5, 1.9, 1.9], "isotopically_pure_conductivity_W_per_m_K": 1.8, "conductivity_in_100_nm_grains_W_per_m_K": 1.1, "conductivity_by_axis_within_one_100_nm_grain_W_per_m_K": {"a": 1.0, "b": 1.2, "c": 1.2}, "frequency_below_which_heat_is_carried_in_100_nm_grains_cm-1": {"50%": 42, "90%": 96}, "percent_of_heat_by_the_lowest_three_branches_in_100_nm_grains": 47, "lattice_thermal_diffusivity_mm2_per_s": 1.1, "isochoric_heat_capacity_MJ_per_m3_K": 1.57, "heat_carriers": {"median_free_path_nm": 51, "median_speed_km_per_s": 1.7, "median_lifetime_ps": 32, "percent_of_heat_capacity_that_carries_half_the_heat": 0.43}, "frequency_below_which_heat_is_carried_cm-1": {"50%": 22, "90%": 85}, "percent_of_heat_by_frequency_cm-1": {"0 to 10": 5, "10 to 20": 39, "20 to 30": 19, "30 to 40": 4, "40 to 50": 8, "50 to 60": 6, "60 to 70": 4, "70 to 80": 3, "80 to 90": 4, "90 to 100": 4, "over 100": 5}, "percent_of_heat_by_branch": {"1": 28, "2": 24, "3": 14, "4": 6, "5": 7, "6": 3, "7 to 24": 18}, "modes_that_carry_the_most_heat": [{"branch": 3, "at": "q = (1/5, 0, 0)", "equivalent_wavevectors": 2, "frequency_cm-1": 19, "speed_km_per_s": 3.2, "lifetime_ps": 100, "percent_of_heat": 3.9}, {"branch": 1, "at": "q = (0, 1/11, 0)", "equivalent_wavevectors": 2, "frequency_cm-1": 11, "speed_km_per_s": 2.1, "lifetime_ps": 230, "percent_of_heat": 3.4}, {"branch": 1, "at": "q = (1/5, 0, −1/11)", "equivalent_wavevectors": 2, "frequency_cm-1": 9, "speed_km_per_s": 1.7, "lifetime_ps": 240, "percent_of_heat": 2.6}, {"branch": 3, "at": "q = (0, 1/11, 0)", "equivalent_wavevectors": 2, "frequency_cm-1": 18, "speed_km_per_s": 3.4, "lifetime_ps": 65, "percent_of_heat": 2.6}, {"branch": 2, "at": "q = (1/5, 1/11, −1/11)", "equivalent_wavevectors": 4, "frequency_cm-1": 14, "speed_km_per_s": 1.9, "lifetime_ps": 110, "percent_of_heat": 2.5}, {"branch": 2, "at": "q = (0, 1/11, 0)", "equivalent_wavevectors": 2, "frequency_cm-1": 11, "speed_km_per_s": 2.0, "lifetime_ps": 170, "percent_of_heat": 2.3}, {"branch": 2, "at": "q = (0, 1/11, 1/11)", "equivalent_wavevectors": 4, "frequency_cm-1": 14, "speed_km_per_s": 2.0, "lifetime_ps": 96, "percent_of_heat": 2.3}, {"branch": 3, "at": "q = (1/5, 0, −1/11)", "equivalent_wavevectors": 2, "frequency_cm-1": 22, "speed_km_per_s": 3.4, "lifetime_ps": 49, "percent_of_heat": 2.2}], "heat_capacity_weighted_anharmonic_linewidth_percent_of_frequency": 3.0, "cubic_forces_at_classical_thermal_displacements_percent_of_harmonic": 24, "four_phonon_percent_of_heat_carrying_phonons_scattering": 24, "tunnelling_percent_of_conductivity": 5}, "ground_state": {"method": "r²SCAN+rVV10", "program": "dft", "energy_above_hull_meV_per_atom": 20, "magnetic_order": "none"}, "notes_on_the_results": {"notes": ["The direction of the lowest principal value lies 20° from the normal to b and c.", "In r²SCAN+rVV10 the crystal has no gap, or one of under 0.1 eV. Heat that electrons carry, which is most of a good metal's, is left out, and so is their scattering of phonons. In our test, InAs, InSb and black phosphorus, whose calculated gaps are under 0.1 eV, came within 13% of their measured conductivities. Cu, TiC and θ-TaN came within 15% of the lattice's part in published calculations that have that scattering, but W was 4 times as high. Al was about 2 to 3.5 times as high as published even without it. TiN, HfN, TaC and NbC, which were checked for their high values, were 4 to 9 times as high as published lattice parts.", "The conductivity would be 35% higher without four-phonon scattering, and 1% lower in the relaxation-time approximation.", "Our own correction for the longest sound waves, which phono3py's mesh samples poorly, gives 16% of the conductivity.", "The grains' walls are taken to scatter every phonon. The conductivity in grains includes 0.08 W/(m K) of tunnelling, which was calculated again with the walls' scattering added to the modes' widths. The values by axis within one grain include tunnelling.", "Tunnelling isn't calculated again for the mean values without four-phonon scattering and with one isotope of each element, but is held at 0.08 W/(m K).", "By the fitted force constants, the lowest optical mode at Γ is 34 cm⁻¹, with 49% of its kinetic energy on Hg, 21% on Te, 19% on Cu and 11% on Se; and the lowest mode of the waves that double the cell, at the zone-boundary point q = (1, 0, 0), is 29 cm⁻¹, with 69% of its kinetic energy on Hg and 14% on Te. Under 40 cm⁻¹ the fit can be off by tens of cm⁻¹, and can hide a weak instability. A mode can be low because its atoms are heavy, so these shares needn't show which atom is held most loosely.", "A separate calculation of its harmonic spectrum, by frozen waves, found no imaginary mode at its own wavevectors."]}, "run_times": {"this_property": ["Drawing of randomly displaced supercells: 2 s on 4 vCPUs (AMD EPYC).", "r²SCAN+rVV10 single point, 167 runs: from 34 s (24 atoms, 36 k-points) to 6.0 min (32 atoms, 30 k-points) on 4 vCPUs, summing to 4.6 h.", "r²SCAN+rVV10 single point, 11 runs: from 28 s (32 atoms, 30 k-points) to 1.8 min (40 atoms, 4×4×4 k-mesh) on 16 vCPUs, summing to 8.3 min.", "r²SCAN+rVV10 single point, 4 runs: from 3 s (32 atoms, 36 k-points) to 4 s (32 atoms, 3×3×3 k-mesh) on one H100 GPU, summing to 15 s.", "phono3py and FourPhonon, phonon Boltzmann transport with three-phonon scattering and randomly sampled four-phonon processes, after a fit of force constants to given forces (8 atoms, 1,210 three-phonon q-points): 5.5 min on 16 vCPUs (AMD EPYC).", "Together these used 22 vCPU-hours and 15 s of an H100."]}}